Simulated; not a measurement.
{"formula": "K4MgPu3O12", "space_group": "Im-3m", "property": "magnetic ordering temperature, exchange couplings and magnons", "method": {"name": "r²SCAN+U (U = 1 eV on Pu) fit to collinear orders' energies, with a classical Monte Carlo", "program": "The DFT code and UppASD 6.0.2", "known_error": "Our tests had too few crystals with such spins to give its error."}, "notes": ["The couplings are from the energies of collinear orders, with the relaxed crystal held. 11 runs were made, in cells of up to 40 atoms. The k-meshes have 32 to 64 points. The order's distortion, which is averaged out of the structure, is left out of these runs too. It lowers the calculated order, so the model can understate that order's stability and its ordering temperature.", "The Curie–Weiss temperature is much rougher than an ordering temperature, and can have the wrong sign where couplings compete.", "With the same couplings, quantum spins S would have mean-field and Curie–Weiss temperatures (S + 1)/S times as large as these classical ones.", "With a U the couplings and magnons may still be too strong. Classical spins order too low, which can hide that in the temperature.", "The remaining notes are on the crystal's structure and ground state.", "r²SCAN+U can choose the wrong magnetic order, or give one to a crystal that really has none."], "caution": "The crystal's structure or ground state is in some doubt; see the notes after the results.", "structure": {"cell": {"a": 8.382}, "sites": [["K", "8c", 0.25, 0.25, 0.25], ["Mg", "2a", 0, 0, 0], ["Pu", "6b", 0, 0.5, 0.5], ["O", "12d", 0.25, 0, 0.5], ["O", "12e", 0.2667, 0, 0]], "relaxed_in": "r²SCAN+U (U = 1 eV on Pu)", "starting_structure": "a calculated one from the Alexandria database"}, "values": {"curie_temperature_K": null}, "ground_state": {"method": "r²SCAN+U", "program": "dft", "energy_above_hull_meV_per_atom": 54, "magnetic_order": "ferromagnetic"}, "notes_on_the_results": {"notes": ["Because of the f moments of Pu, none of the figures below is given as a value.", "They are fitted to E = −Σ J e·e over pairs of unit vectors, so a positive J favours parallel spins. There are 5 couplings, out to 8.4 Å, which take in those of longer bonds. Of the couplings, 2 are too small to tell from none, and taken as none. The fit misses the energies by 0.08 meV per spin, where those energies span 20 meV per spin. The spins are Pu 2.0 μB, by the orders' net moments. Spin–orbit coupling is left out, and the functional describes the f moments of Pu badly, so what follows may be far from the truth.", "The chief couplings in meV, each with the first atom's number of such neighbours: Pu–Pu +5.01 (4 at 4.19 Å), −0.34 (8 at 5.93 Å), +0.25 (4 at 8.38 Å).", "All of one atom's couplings add up to: Pu +18.3 meV.", "In the model this order is stable against every small turn, so no spiral, canting or other order lies lower.", "In a classical Monte Carlo (UppASD) it orders at 43 K, against 71 K in mean field. The Curie–Weiss temperature is +71 K for these classical spins.", "Magnons, by UppASD's linear spin-wave theory without anisotropy: their band is 40 meV wide, and the stiffness D of ħω = Dq² is 54 meV Å². That is an exchange stiffness A of 0.44 pJ/m.", "The remaining notes are on the crystal's structure and ground state.", "The ground state's moments on plutonium are the spins alone, without the orbital moments that spin–orbit coupling brings. The real moments on plutonium, and their order, may be quite different, or they may vanish.", "The gap depends on the magnetic order: on the k-points of the final runs in r²SCAN+U, an order with opposed spins at +4.1 meV per Pu has a gap about 0.3 eV wider than the given order's.", "An order of the f orbitals shifts atoms by up to 0.02 Å, which is averaged out in the structure that is given."]}, "run_times": {"this_property": ["r²SCAN+U single point, 4 runs (spin-polarised): from 78 s to 5.9 min (both of those: 20 atoms, 4×4×4 k-mesh) on 4 vCPUs (Intel Xeon), summing to 12 min.", "r²SCAN+U single point, 7 runs (40 atoms, 32 k-points, spin-polarised): 2.0 to 6.5 min each on 16 vCPUs (Intel Xeon), summing to 30 min.", "UppASD, classical Heisenberg Monte Carlo temperature scan with the model's ground state and spin waves (3 spins and 24 couplings per cell, supercells of some thousands of spins): 29 s on 16 vCPUs (AMD EPYC).", "Together these used 8.9 vCPU-hours."]}}